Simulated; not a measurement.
{"step": "HCHO* → CH2* + O*", "face": "ScSi(010)", "about": "Part of a network of reactions for the thermal atomic layer deposition of ScSi on itself. The slab was cut from the crystal at rev-vdW-DF2's lattice (a = 3.975, b = 9.870, c = 3.658 Å), and is 7.6 Å thick, with its lowest 50% of atoms held and Sc and Si outermost. In rev-vdW-DF2 it had the lowest surface energy of 26 endings of 9 low-index faces that aren't polar, each in its smallest cell, at chemical potentials midway between those of the film's equilibria with its two neighbouring solids. In rev-vdW-DF2's tests of this slab with Cl, CO and an adatom, a finer k-mesh than the energies' moved an energy of adsorption by up to 0.01 eV (0.6%), a wider cell (where the site was the same) by 0.007 eV (0.3%), and more held layers by 0.02 eV (1.1%), where the percentages are of those energies' mean size. Its low work function can bring the program's warning of density in the vacuum, but 7.5 Å more vacuum moved the energies of HN(CH₃)₂, CH₃ and Br by at most 0.001 eV (0.1% of their binding).", "method": "Plane-wave PAW DFT in our DFT code. rev-vdW-DF2 made the structures and vibrations, from starts that learned potentials proposed, and r²SCAN+rVV10, optB88-vdW and RPBE are single points on those structures. optB88-vdW is close kin to rev-vdW-DF2, so their agreement shows little, and RPBE has no dispersion, so it binds large fragments too weakly. A star marks what is adsorbed. Each fragment is alone in its cell on a clean face, where a film that grows is crowded and rough. Energies are electronic, with no zero-point energy unless they say so. The slab is Sc32Si32, with its lowest 32 atoms held, in a cell of 1.16 nm² by 25 Å, with a dipole correction. Its k-mesh is 2×2 shifted for structures and 3×3 for energies, which are extrapolated from a Gaussian smearing of 0.2 eV. Each energy had a search for lower electronic states. rev-vdW-DF2's also tested for a magnet, and the other methods have spin only where it found one. Wavenumbers are with the slab held still, so by the reduced mass the stretch of a bond to one of its atoms is too low, by up to about half where that atom is much the lighter. Reactants and products are each at their lowest found, and apart, from runs that aren't among those timed here. Free molecules and solids were relaxed in rev-vdW-DF2 too, in cells and meshes of their own, and each method has one cutoff for them and the slab. Atoms count as bonded within 1.22 times the sum of their covalent radii plus 0.1 Å, and hollows of different stacking aren't told apart.", "search": "The learned potential PET-MAD began 18 scans and 40 guesses with the bonds half made, and refined the lowest, which it also tried at 24 other places. Another learned potential climbed from 32 copies of the lowest tops. DFT tried 4 of the lowest paths, and a lower one may exist. Moves between sites and conformers are taken to be faster than the step. One calculator jumped between all these structures, which is the likely cause of any warning on its trajectory's energy.", "known_errors": ["Against 15 barriers of small molecules on Ru, Rh, Ir and NiAl, derived from measurements (three are those of functionals that match molecular beams, one of them RPBE), the mean absolute error was 0.41 eV (46% of the mean size) in rev-vdW-DF2, 0.50 (55%) in r²SCAN+rVV10, 0.35 (39%) in optB88-vdW and 0.16 (18%) in RPBE. On average rev-vdW-DF2 put the 7 from the gas 0.56 eV (77%) too low, the 5 splittings on the surface 0.29 eV (31%) too low and the 3 recombinations 0.28 eV (22%) too high. In rev-vdW-DF2, 29 differences between them of over 0.2 eV (0.87 on average) were 58% off, and 86% had the right sign. So rev-vdW-DF2 missed our pass mark (0.2 eV and 25%, with differences under 50% off and 85% right in sign). RPBE met it. Trends between faces are barely tested. No measured case had a halogen, a precursor or a large ligand, or was on Mo or a silicide.", "A random 162 steps were searched again on PET-MAD alone, about three times as hard and from another seed. In rev-vdW-DF2 its top was over 0.1 eV lower (about 14% of a typical barrier) in 24, and that much higher in 11. Only 10 of the lower ones were converged saddles that lead to the products, and those were at most 0.5 eV lower.", "As a test of the program alone, VASP made r²SCAN+rVV10 single points on the same structures for 1099 steps of smaller fragments without spin. Its barriers differed from our DFT code's by a mean 0.004 eV (0.6% of their mean size), and by at most 0.03."], "outcome": "The top is a saddle that was converged on DFT's forces, with a negative curvature along its mode. DFT relaxations from its two sides gave the structures before and after it. Those could stop at 0.05 eV/Å, so either may be a shelf and no true minimum.", "top_above_the_reactants_eV": {"rev-vdW-DF2": 1.16, "r²SCAN+rVV10": 1.29, "optB88-vdW": 1.07, "RPBE": 1.26, "range": "0.22 eV, 18% of their mean size (0.22 eV without RPBE)"}, "top_above_the_free_molecule_eV": {"rev-vdW-DF2": -0.98, "r²SCAN+rVV10": -1.01, "optB88-vdW": -1.14, "RPBE": -0.36, "range": "0.78 eV, 89% of their mean size (0.16 eV without RPBE)", "signs": "agree"}, "reaction_energy_eV": {"rev-vdW-DF2": -0.63, "r²SCAN+rVV10": -0.65, "optB88-vdW": -0.69, "RPBE": -0.53, "range": "0.16 eV, 26% of their mean size (0.06 eV without RPBE)", "signs": "agree"}, "rates": {"about": "By transition-state theory, at kT/h over the highest in free energy of the top and the two sides, with no tunnelling, diffusion or count of equivalent paths. Where two fragments meet, a constant is per site, and is to be multiplied by both coverages. The adsorbate's atoms vibrate harmonically on a rigid slab, with imaginary modes and those under 50 cm⁻¹ raised to that, which understates the entropy of what is loosely bound.", "°C": [200, 300, 400], "forward": {"rev-vdW-DF2_zero_point_change_to_the_top_eV": -0.07, "rev-vdW-DF2_prefactor_over_the_top_at_300_°C_per_s": "8.3e+12", "log10_rate_constant_per_s": {"rev-vdW-DF2": [1.2, 3.3, 4.8], "r²SCAN+rVV10": [-0.2, 2.2, 3.8], "optB88-vdW": [2.1, 4.1, 5.5], "RPBE": [0.2, 2.5, 4.1], "range": [2.3, 1.9, 1.7], "range_without_RPBE": [2.3, 1.9, 1.7]}}, "backward": {"rev-vdW-DF2_zero_point_change_to_the_top_eV": 0.0, "rev-vdW-DF2_prefactor_over_the_top_at_300_°C_per_s": "7.2e+12", "log10_rate_constant_per_s": {"rev-vdW-DF2": [-6.3, -2.9, -0.6], "r²SCAN+rVV10": [-8.0, -4.3, -1.7], "optB88-vdW": [-6.0, -2.7, -0.4], "RPBE": [-6.2, -2.8, -0.5], "range": [2.0, 1.6, 1.3], "range_without_RPBE": [2.0, 1.6, 1.3]}}, "from_the_gas": {"about": "Of an ideal gas that is trapped at every collision, and then either leaves or takes this step, on 15 sites a nm².", "collisions_per_site_and_s_at_10_Pa": [15000.0, 13000.0, 12000.0], "log10_chance_per_collision": {"rev-vdW-DF2": [0.0, 0.0, 0.0], "r²SCAN+rVV10": [0.0, 0.0, 0.0], "optB88-vdW": [0.0, 0.0, 0.0], "RPBE": [-0.2, -0.6, -0.9], "range": [0.2, 0.6, 0.9], "range_without_RPBE": [0.0, 0.0, 0.0]}}}, "in_rev-vdW-DF2": {"apart": {"HCHO*": "C to 2 Sc; O to 1 Sc", "CH2*": "C to 2 Sc and 1 Si", "O*": "O to 2 Sc"}, "along_the_path": {"before": {"eV_against_the_top_on_the_structures_mesh": -1.15, "parting_C1–O4_Å": 1.41, "bonded": "C to 1 Sc; O to 2 Sc"}, "top": {"eV_against_the_top_on_the_structures_mesh": 0.0, "parting_C1–O4_Å": 2.0, "bonded": "C to 2 Sc; O to 2 Sc"}, "after": {"eV_against_the_top_on_the_structures_mesh": -1.71, "parting_C1–O4_Å": 3.47, "bonded": "C to 2 Sc and 1 Si; O to 2 Sc"}}, "at_the_top": {"bonds_to_the_slab_Å": {"C1–Sc(s)": [2.37, 2.56], "O4–Sc(s)": [1.96, 2.09]}, "own_bonds_Å": {"C1–H2": 1.11, "C1–H3": 1.11}, "bader_charge_e": -1.54, "bader_charges_e": {"C1": -0.46, "H2": -0.0, "H3": -0.0, "O4": -1.08}, "work_function_eV": {"clean": 2.93, "with_it": 3.31}, "d_band_centre_of_the_bonded_atoms_when_clean_eV": 1.38, "largest_move_of_a_slab_atom_Å": 0.47, "wavenumbers_cm-1": "528i 151 212 271 309 360 463 741 895 1304 2884 2952", "structure_Å": "C1 0.00 0.00 1.85; H2 -0.94 -0.38 2.29; H3 0.72 0.08 2.69; O4 0.58 -1.90 1.57; Sc(s) -0.74 1.55 0.22; Sc(s) 1.76 -0.99 0.28; Sc(s) -0.27 -3.34 0.33"}}, "notes": ["No barrier was sought between the gas and its adsorbed state."], "run_times": ["a search for a fragment's poses with the learned potential PET-MAD (68 atoms): 114 s on 16 vCPUs (AMD EPYC).", "a search for a step's saddles with the learned potential PET-MAD (68 atoms): 860 s on 16 vCPUs (AMD EPYC).", "rev-vdW-DF2 search for a saddle and its ends in our DFT code, with the learned potential PET-MAD choosing the steps, 2 runs (68 atoms): 792 to 1,010 s each on 16 vCPUs (AMD EPYC, Intel Xeon).", "rev-vdW-DF2 relaxation of a slab in our DFT code (64 atoms): 66 s on 16 vCPUs (Intel Xeon).", "rev-vdW-DF2 single point on a slab in our DFT code, with a search for lower electronic states, 3 runs (64 to 68 atoms): 26 to 242 s each on 16 vCPUs (AMD EPYC, Intel Xeon).", "r²SCAN+rVV10 single point on a slab in our DFT code, with a search for lower electronic states, 2 runs (64 to 68 atoms): 99 to 214 s each on 16 vCPUs (AMD EPYC, Intel Xeon).", "optB88-vdW single point on a slab in our DFT code, with a search for lower electronic states, 2 runs (64 to 68 atoms): 34 to 48 s each on 16 vCPUs (AMD EPYC).", "RPBE single point on a slab in our DFT code, with a search for lower electronic states, 2 runs (64 to 68 atoms): 47 to 48 s each on 16 vCPUs (AMD EPYC, Intel Xeon).", "searches for saddles and their ends with a learned potential, and not DFT (68 atoms): 20 s on one shared H100.", "rev-vdW-DF2 force constants of an adsorbate by finite differences in our DFT code (68 atoms): 226 s on 16 vCPUs (AMD EPYC)."]}